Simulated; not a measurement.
{"formula": "C12H21NO2", "space_group": "Cc", "property": "refractive index and optical absorption", "method": {"name": "r²SCAN+rVV10 by independent particles, moved to HSE06's gap, without excitons, local fields, phonons or spin–orbit coupling", "program": "dft", "known_error": "In our tests on three crystals of molecules or rare-gas atoms the refractive index was 6 to 9% too high, partly because their relaxed cells are denser than the measured ones."}, "notes": ["The onsets rest on HSE06's gap, which is too narrow in such crystals, and leave out excitons, which lower a real edge and so take back much of that error, or reverse it. In our two tests, that gap lay 0.3 and 0.4 eV above the measured edge of absorption.", "The remaining notes are on the crystal's structure and ground state.", "In a crystal of molecules, the gap in r²SCAN+rVV10 was typically 35 to 45% narrower than by G₀W₀ in our tests."], "structure": {"cell": {"a": 6.698, "b": 20.141, "c": 8.355, "beta": 102.48}, "sites": [["C", "4a", 0, 0.0398, 0], ["C", "4a", 0.0017, 0.1981, 0.752], ["C", "4a", 0.0628, 0.4559, 0.3432], ["C", "4a", 0.0743, 0.1393, 0.2369], ["C", "4a", 0.0805, 0.1391, 0.8624], ["C", "4a", 0.144, 0.3519, 0.1919], ["C", "4a", 0.2004, 0.38, 0.6646], ["C", "4a", 0.2286, 0.4123, 0.2976], ["C", "4a", 0.3149, 0.3205, 0.1215], ["C", "4a", 0.3836, 0.356, 0.5996], ["C", "4a", 0.4171, 0.3952, 0.4417], ["C", "4a", 0.4691, 0.1279, 0.5517], ["H", "4a", -0.012, 0.2717, 0.2201], ["H", "4a", 0.0154, 0.4116, 0.9782], ["H", "4a", 0.0519, 0.1705, 0.3382], ["H", "4a", 0.0577, 0.3684, 0.5791], ["H", "4a", 0.1003, 0.0888, 0.2838], ["H", "4a", 0.1246, 0.2144, 0.6937], ["H", "4a", 0.1299, 0.4929, 0.4343], ["H", "4a", 0.1342, 0.1015, 0.7872], ["H", "4a", 0.212, 0.154, 0.9571], ["H", "4a", 0.2107, 0.1568, 0.1983], ["H", "4a", 0.2011, 0.354, 0.7791], ["H", "4a", 0.2072, 0.4333, 0.6893], ["H", "4a", 0.2411, 0.283, 0.4689], ["H", "4a", 0.2534, 0.2772, 0.0478], ["H", "4a", 0.3007, 0.442, 0.2156], ["H", "4a", 0.3593, 0.357, 0.0385], ["H", "4a", 0.3361, 0.1109, 0.5954], ["H", "4a", 0.4246, 0.1707, 0.4718], ["H", "4a", 0.4674, 0.26, 0.324], ["H", "4a", 0.4795, 0.0175, 0.7355], ["H", "4a", 0.451, 0.0723, 0.8917], ["O", "4a", 0.0657, 0.3048, 0.2939], ["O", "4a", 0.3581, 0.2869, 0.563], ["N", "4a", 0.0618, 0.0122, 0.5433]], "relaxed_in": "r²SCAN+rVV10", "starting_structure": "a measured one from the Crystallography Open Database"}, "values": {"refractive_index_at_long_wavelengths": 1.61, "electronic_permittivity": 2.59, "refractive_index_at_589_nm": 1.62, "refractive_index_at_589_nm_by_polarisation": {"at 28° from a": 1.59, "at 40° from c": 1.62, "along b": 1.66}, "birefringence_at_long_wavelengths": 0.071, "birefringence_at_589_nm": 0.074, "abbe_number": 68, "onset_of_direct_absorption_at_1_per_μm_eV": 7.35, "onset_above_band_gap_eV": 0.14, "onset_of_direct_absorption_at_10_per_μm_eV": 7.5, "direct_absorption_at_589_nm_per_μm": 0, "efficiency_of_an_ideal_solar_cell_0.5_μm_thick_by_direct_absorption_percent": 0.0}, "ground_state": {"method": "r²SCAN+rVV10", "program": "dft", "energy_above_hull_meV_per_atom": 119, "magnetic_order": "none"}, "notes_on_the_results": {"notes": ["Every transition is moved up by 1.22 eV, which makes the least direct gap 7.21 eV, as in HSE06. That is also its band gap.", "The transition across r²SCAN+rVV10's least direct gap, at Γ, is weak: its Kane energy 2|p|²/m is 0.04 eV, as a mean over polarisations. The first transition at that point whose mean Kane energy is 1 eV or more lies 1.35 eV higher.", "Some polarisation reaches 1 per μm at 7.34 eV, and at 7.52 eV all of them do, a spread of 0.18 eV. The first polarisation lies along b and the last at 33° from a, 90° apart.", "Up to 14 eV, the mean ε₂, smoothed by 0.1 eV, has peaks of 0.52 at 7.6 eV, 1.4 at 8.8 eV and 2.6 at 9.4 eV.", "The remaining notes are on the crystal's structure and ground state.", "Its volume ends 8% smaller than in the measured structure from which it began. The calculation leaves out thermal and zero-point expansion."]}, "run_times": {"this_property": ["HSE06 single point with band energies (72 atoms, 10 k-points, bands at 5 k-points): 48 s on 16 vCPUs (Intel Xeon).", "r²SCAN+rVV10 single point with independent-particle optics (72 atoms, 36 k-points, 244 bands, k·p interpolation between the k-points): 78 s on 16 vCPUs (Intel Xeon).", "r²SCAN+rVV10 single point with independent-particle optics (72 atoms, 36 k-points, 1 k-point for the optics, 113 empty bands): 65 s on 16 vCPUs (Intel Xeon).", "Together these used 51 vCPU-minutes."]}}